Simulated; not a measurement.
{"property": "adsorption energy", "adsorbate": "SiH2I2", "adsorbate_name": "diiodosilane", "adsorbate_formula": "H2I2Si", "surface": "bare α-Al₂O₃(0001)", "series": ["Adsorption of the disubstituted silanes, SiH2X2, on bare α-Al₂O₃(0001), changing the group X", "Adsorption of SiH2I2 on bare oxides, changing the oxide", "Adsorption of SiH2I2 on α-Al₂O₃(0001), changing how the surface is ended"], "definition": "The energy of the slab with one adsorbate, less those of the relaxed clean slab and the free adsorbate, so that a negative one means binding. It has no zero-point, thermal or spin–orbit term.", "method": "Plane-wave PAW DFT, with a dipole correction and Gaussian smearing of 0.01 eV, extrapolated to none. r²SCAN+rVV10 relaxed the slabs at a cutoff of 570 eV with the Γ point. rev-vdW-DF2, RPBE-D3, HSE06-D3 and ωB97M-V are self-consistent single points on those structures, at 510 eV (570 for ωB97M-V). D3 is the dftd3 library's, with zero damping for RPBE and Becke–Johnson damping for HSE06. The free adsorbate is in a box, at Γ. The DFT code's cutoffs are the middle of a smooth edge, and its single points have its search for lower electronic states. The slab's runs have no spin, and that with the adsorbate was tested for a magnetic state.", "slab": "The slab was cut from the bulk crystal, with 4 Al–O₃–Al layers, of which the lowest is held. Its back is bare and relaxed. Its cell has 56 Al and 84 O, and one adsorbate on one side, which is 0.73 per nm².", "search": "The learned potential PET-MAD with D3 proposed poses from 80 starts and 48 further moves, and a second search proposed other sites for a product. DFT took a few steps in 11 trials, and went on to relax 4. The search was for the whole molecule, and didn't look for its reactions, whose products may lie much lower. Starts were put in contact, so a barrier may lie between the gas and a structure here.", "known_errors": "Against 25 measured energies of small molecules on bare MgO, TiO₂ and ZnO, r²SCAN+rVV10 passed our check. It missed them by 0.12 eV on average (20% of their mean), always binding too strongly, and changes between like cases by 0.08 eV (23%). The other methods' errors in the energies were 9% in rev-vdW-DF2, 17% in RPBE-D3, 24% in HSE06-D3 and 19% in ωB97M-V. None of those adsorbates had I or Si, so this case counts as unchecked. In 76 adsorptions of molecules on silicon and, less often, its oxide and nitride, mostly weak ones, the mean differences from our values corrected to CCSD(T) were 8% (0.05 eV) for r²SCAN+rVV10, 10% for rev-vdW-DF2, 12% for ωB97M-V, 15% for RPBE-D3 and 17% for HSE06-D3. In 70 random cases, two searches that were at least as thorough as this one differed by over 0.05 eV in five (by up to 1.2 eV, or about 50%), and in a sixth only one of them found a minimum with the molecule whole. So a lower structure is missed in a few per cent or more. In 25 cases, 1.3 to 2 times the area moved the energy by 0.02 eV on average (1%), and 0.19 at most. In 27 cases on nine crystalline faces, a slab half as thick again moved it by 0.01 eV on average (1%) and 0.08 at most, but on rutile TiO₂(110) the thickness moved it by up to 0.3 eV (12%).", "adsorption_energy_eV": {"r²SCAN+rVV10": -1.43, "rev-vdW-DF2": -1.27, "RPBE-D3": -1.36, "HSE06-D3": -1.67, "ωB97M-V": -1.3}, "agreement": "The 5 functionals agree on the sign. They span 0.40 eV, or 28% of r²SCAN+rVV10's value.", "lower_product_from_another_start": {"about": "So in r²SCAN+rVV10 the whole adsorbate is at best metastable. The barrier to this wasn't calculated and may be high, and other products may lie lower.", "binding": "It is split into SiH (bonded to the surface's O), H (bonded to the surface's Al) and 2 × I (bonded to the surface's Al). Within the adsorbate 1 Si–H and 2 I–Si bonds opened. Within the slab 3 Al–O bonds opened and 3 Al–O bonds formed.", "energy_from_the_same_zero_eV": {"r²SCAN+rVV10": -5.33, "rev-vdW-DF2": -5.05, "RPBE-D3": -5.1, "HSE06-D3": -5.58, "ωB97M-V": -5.44}}, "log10_of_the_desorption_rate_per_s": {"about": "Only an estimate, which takes the binding energy for the barrier. Its prefactor of 1e16 per second is assumed, and could be off by two or three powers of ten. Each 0.1 eV of error in the energy is about another, and r²SCAN+rVV10 mostly binds too strongly, so the true rate is probably higher, and may lie outside the range. A reaction may come first.", "150 °C": {"r²SCAN+rVV10": -1, "range_over_the_functionals": [-4, 1]}, "300 °C": {"r²SCAN+rVV10": 3, "range_over_the_functionals": [1, 5]}}, "in_r²SCAN+rVV10": {"geometry": {"about": "A bond here is a distance within 0.4 Å of the sum of two covalent radii, or 0.3 Å with H.", "binding": "Its Si is bonded to 1 O of the surface; 1 of its H is bonded to 1 Al of the surface; 1 of its I is bonded to 1 Al of the surface.", "bonds_to_the_surface": {"adsorbate Si (which had bonds to 2 H and 2 I) to surface O (which had bonds to 3 Al)": {"ang": [1.69], "bond_index_ICOBI": [0.65]}, "adsorbate H (which had bonds to 1 Si) to surface Al (which had bonds to 3 O)": {"ang": [1.78], "bond_index_ICOBI": [0.3]}, "adsorbate I (which had bonds to 1 Si) to surface Al (which had bonds to 3 O)": {"ang": [2.9], "bond_index_ICOBI": [0.45]}}, "height_of_its_lowest_Si_over_the_outermost_Al_and_O_ang": 1.87, "its_most_changed_bonds_free_and_adsorbed_ang": {"I–Si": [[2.435, 2.622], [2.435, 2.484]], "Si–H": [[1.475, 1.643], [1.475, 1.537]]}, "largest_move_in_the_slab_but_for_H_ang": {"Al": 0.39}, "shortest_distance_to_its_periodic_images_ang": 8.57}, "parts_of_the_energy_eV": {"straining_the_slab": 1.71, "straining_the_adsorbate": 2.27, "joining_the_two_in_those_shapes": -5.41}, "rVV10's_term_within_the_whole_eV": -0.43, "bader_charges_e": {"net_on_the_adsorbate's_atoms": 0.01, "at_its_closest_bonds_before_and_after": {"adsorbate Si (which had bonds to 2 H and 2 I)": [2.51, 2.61], "surface O (which had bonds to 3 Al)": [-1.71, -1.72], "adsorbate H (which had bonds to 1 Si)": [-0.67, -0.77], "adsorbate I (which had bonds to 1 Si)": [-0.59, -0.53]}}, "dipole_of_the_free_adsorbate_debye": 0.78, "shift_of_the_vacuum_level_on_adsorption_eV": 0.16, "vibrations": {"about": "Harmonic and unscaled. The slab is fixed but for atoms bonded to the adsorbate (unless 6.5 or more times as heavy as their partner), so some modes are partly the slab's. The zero-point change is with all of it fixed. The adsorbed list has only modes with over 12% of their kinetic energy on the adsorbate, so it may lack the Si–O and Al–I stretching against the surface, in which mostly the slab's lighter atom moves. Modes against the surface are rough, and those under 100 cm⁻¹ aren't listed.", "free_per_cm": [2261, 2242, 929, 792, 664, 497, 395, 326], "adsorbed_per_cm": [1820, 1542, 1357, 1121, 870, 832, 759, 420, 350, 330, 303, 283], "change_of_zero_point_energy_on_adsorption_eV": 0.06}, "other_relaxed_structures": [{"binding": "2 of its I are each bonded to 1 Al of the surface.", "closest_bonds": ["adsorbate I (which had bonds to 1 Si) to surface Al (which had bonds to 3 O), 2.85 Å", "adsorbate I (which had bonds to 1 Si) to surface Al (which had bonds to 3 O), 2.85 Å"], "energy_from_the_same_zero_eV": -1.12}], "structure": {"about": "In Å, from the slab's nearest atom, with z along the outward normal.", "cell_ang": [[12.576, 0.0, 0.0], [-6.288, 10.891, 0.0], [0.0, 0.0, 28.0]], "adsorbate": ["Si 0.24 0.44 1.62", "H -0.15 1.92 1.59", "H 0.73 -1.12 1.82", "I -1.56 -0.02 3.27", "I 2.54 1.13 2.65"], "nearest_atoms_of_the_slab": ["O 0.00 0.00 0.00", "Al 0.41 -1.76 0.19", "Al -0.50 2.98 -0.01", "O 1.04 2.39 -0.44", "O -1.82 1.95 -0.35", "O 1.93 -2.23 -0.36", "Al 3.88 1.44 0.10", "O -0.90 -2.71 -0.29", "O 2.62 0.41 -0.43", "Al -1.46 0.43 -1.22", "O -0.79 4.63 -0.31", "Al 1.36 1.01 -1.67", "O -2.55 -0.67 -0.32", "O 3.68 3.08 -0.34", "Al 3.05 -1.13 -1.22"]}}, "orbital_levels_from_the_vacuum_eV": {"about": "A thin slab's edges differ from a thick crystal's, and may be those of either face. An empty level within 1.2 eV of the vacuum is left out.", "r²SCAN+rVV10": {"clean_slab_over_the_whole_zone": {"highest_filled": -6.63, "lowest_empty": -1.29}, "free_adsorbate": {"highest_filled": -6.93, "lowest_empty": -2.03}, "with_the_adsorbate_on_the_mesh": {"highest_filled": -6.76, "lowest_empty": -3.12, "shares_of_those_on_the_adsorbate": [0.35, 0.81]}}, "HSE06": {"clean_slab_over_the_whole_zone": {"highest_filled": -7.37}, "free_adsorbate": {"highest_filled": -7.38, "lowest_empty": -1.9}, "with_the_adsorbate_on_the_mesh": {"highest_filled": -7.26, "lowest_empty": -2.89, "shares_of_those_on_the_adsorbate": [0.93, 0.81]}}}, "runs_below": "They are those on the slab with its adsorbate, and any that ran out of memory. The references' had like inputs, and are left out with their warnings. The first steps were stopped after six on purpose, which the DFT code can call a failure.", "run_times": ["search for poses with the learned potential PET-MAD-S 1.6.0 and D3 (145 atoms): 939 s on 16 vCPUs (Intel Xeon).", "r²SCAN+rVV10 first steps from several poses in the DFT code, 4 runs (145 atoms): 102 to 361 s each on 8 vCPUs (AMD EPYC).", "r²SCAN+rVV10 relaxation, 3 runs (145 atoms): 80 to 166 s each on 8 vCPUs (AMD EPYC, Intel Xeon).", "relaxations with a learned potential, and not DFT (145 atoms): 33 s on one shared H100.", "r²SCAN+rVV10 forces at displaced structures, for vibrations, in the DFT code (145 atoms): 1,679 s on 8 vCPUs (AMD EPYC).", "r²SCAN+rVV10 single point, 3 runs (145 atoms): 121 to 188 s each on 8 vCPUs (AMD EPYC).", "rev-vdW-DF2 and RPBE single points, 2 runs (145 atoms): 41 to 42 s each on 8 vCPUs (AMD EPYC).", "HSE06 single point, 2 runs (145 atoms): 17 s each on one H200.", "ωB97M-V single point, 2 runs (145 atoms): 18 to 19 s each on one H200."]}